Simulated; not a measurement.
{"material": "amorphous Si₅₅La₂₆Zr₁₉ oxynitride with 35% N", "nominal_atomic_percent": {"La": 10.03, "N": 21.49, "O": 39.92, "Si": 21.22, "Zr": 7.33}, "how_its_cells_were_made": "The learned potential PET-MAD-S 1.6 cooled 6 melts of about 99 atoms (starting temperature 3700 to 4300 K) at 82 to 94 K/ps, with its pressure corrected to DFT's, to 45% of their starting temperature, and then to 300 K in a few ps. VASP, in r²SCAN+rVV10 without spin, then relaxed each glass's atoms and volume at 0 K. Springs kept the hot anions from pairing. So fast a quench leaves more disorder than a real glass has, and the composition may really crystallise or unmix.", "cell": "Number 2 of 6. One cell's values scatter about the glass's.", "atoms_in_the_cell": {"La": 10, "N": 22, "O": 40, "Si": 21, "Zr": 8}, "structure": {"method": "A learned potential's quench, last relaxed in r²SCAN+rVV10 by our DFT code.", "cubic_cell_side_angstrom": 11.19, "positions_angstrom": {"La": [[1.48, 8.56, 4.7], [10.4, 1.01, 3.92], [5.9, 6.33, 0.54], [2.95, 2.88, 1.28], [10.19, 5.6, 3.86], [4.13, 10.45, 2.01], [6.77, 2.39, 9.98], [2.03, 3.45, 4.87], [6.37, 5.28, 5.11], [6.13, 1.82, 3.8]], "N": [[5.32, 9.55, 6.99], [7.64, 10.57, 7.04], [8.25, 6.77, 0.49], [7.26, 7.62, 5.03], [7.62, 0.57, 0.26], [8.59, 7.78, 7.65], [3.04, 1.44, 7.22], [9.66, 4.75, 1.73], [9.78, 10.39, 8.27], [3.67, 10.55, 10.84], [4.17, 6.48, 4.49], [10.11, 7.89, 5.16], [11.01, 7.7, 0.49], [9.95, 2.34, 0.4], [3.86, 2.52, 10.18], [4.39, 3.08, 5.16], [3.74, 6.52, 1.58], [0.44, 8.23, 8.63], [2.96, 10.22, 5.66], [2.89, 7.75, 6.8], [3.24, 9.76, 8.57], [1.01, 10.56, 9.87]], "O": [[6.09, 9.42, 0.38], [7.32, 4.31, 0.12], [2.33, 8.95, 2.53], [4.87, 3.28, 7.87], [10.42, 3.54, 5.24], [0.82, 4.06, 0.45], [2.16, 8.2, 10.75], [0.99, 2.06, 9.7], [2.33, 4.33, 8.68], [2.29, 5.41, 6.23], [11.05, 9.95, 3.77], [4.64, 5.13, 9.61], [1.77, 0.89, 1.17], [1.34, 1.18, 5.08], [8.87, 9.36, 0.46], [9.42, 8.03, 2.64], [5.72, 1.17, 6.42], [8.57, 10.12, 4.29], [5.77, 10.56, 3.74], [5.59, 0.32, 8.88], [1.01, 6.58, 3.31], [0.91, 10.82, 7.2], [8.35, 1.76, 2.69], [7.75, 3.27, 5.18], [7.45, 9.59, 9.53], [9.64, 4.93, 10.11], [5.33, 7.51, 9.37], [4.53, 1.52, 2.21], [10.07, 0.16, 1.61], [3.04, 4.39, 3.03], [5.66, 5.07, 2.8], [4.87, 6.0, 7.05], [6.95, 5.5, 8.53], [8.76, 5.76, 6.04], [0.34, 2.97, 2.76], [8.26, 1.46, 8.66], [9.41, 1.43, 6.29], [1.15, 6.09, 9.95], [11.05, 5.24, 7.87], [8.92, 3.7, 7.57]], "Si": [[5.48, 6.11, 8.56], [8.69, 7.42, 5.96], [7.55, 10.1, 11.17], [3.59, 6.43, 6.01], [4.1, 5.65, 3.0], [3.6, 9.32, 6.95], [4.45, 2.28, 6.6], [8.88, 0.52, 7.56], [8.39, 9.35, 8.17], [0.24, 9.95, 8.43], [8.85, 1.24, 1.23], [9.4, 7.91, 0.98], [0.61, 7.63, 10.24], [9.1, 3.11, 6.08], [2.09, 0.33, 6.24], [9.72, 9.02, 3.93], [2.46, 9.66, 10.08], [3.82, 3.78, 9.08], [6.01, 11.06, 7.36], [10.74, 3.5, 1.42], [8.74, 5.15, 0.37]], "Zr": [[5.16, 9.58, 9.59], [1.84, 7.3, 1.65], [2.81, 0.98, 9.29], [8.96, 5.61, 8.18], [0.2, 0.69, 0.14], [0.38, 4.02, 9.69], [1.47, 6.38, 7.92], [6.74, 9.53, 5.11]]}}, "density": {"method": "The volume that VASP's r²SCAN+rVV10 gave after the learned potential's quench.", "known_error": "It was 4% from the measured density (root mean square) in 45 oxide glasses and dense films.", "g_per_cm3": 4.33}, "thermal_conductivity": {"method": "Calculated by the harmonic theory of Allen and Feldman, in r²SCAN+rVV10 without spin, by our plane-wave PAW DFT code. That relaxed the cell's atoms again at its volume, to 0.003 eV/Å, and found its force constants by perturbation theory, at 500 eV and Γ. They were interpolated to 4×4×4 wavevectors, with the long-ranged forces of the Born charges. A mode's diffusivity sums its couplings to the others by the heat flux, and we gave that sum's delta function a Gaussian's standard deviation of 1.3 meV, which is four spacings of the lower half of the modes. The modes have Bose–Einstein statistics, and the structure is frozen at every temperature. Anharmonicity, the long free paths of sound waves, any electrons' heat and a film's interfaces are left out.", "known_error": "It usually reads low, and it failed its check on films. For about 55 bulk oxide glasses at room temperature, it gave a median 0.8 of the measured value, and 0.65 to 1.1 for eight in ten. About a quarter of those were measured as diffusivities, which we multiplied by our own heat capacities. For 19 oxide and nitride films the median was 0.8 too, but that range was 0.5 to 1.6, and it predicted the changes between one laboratory's films no better than assuming none. In–Zn and In–Ga–Zn oxides read 0.45 to 0.75, and no oxide of Hf or Zr could be checked. Other temperatures are nearly unchecked, and the cold values can be much lower still, as Si₃N₄'s was at 100 K.", "at_300_k_w_per_m_k": 0.721, "along_x_y_and_z_at_300_k_w_per_m_k": [0.751, 0.762, 0.649], "by_temperature_w_per_m_k": {"100 K": 0.358, "150 K": 0.495, "200 K": 0.594, "250 K": 0.666, "300 K": 0.721, "400 K": 0.793, "500 K": 0.837, "600 K": 0.865}}, "dielectric_response": {"method": "Perturbation theory in r²SCAN+rVV10 by our DFT code, on a shifted 2×2×2 mesh, with the ions' part from the harmonic modes at Γ. One soft mode can dominate that part in a cell.", "known_error": "These weren't themselves checked against measurements. In 356 oxide cells both constants were a median 2% above those of a method in VASP, whose static constant erred by about 25% against measured oxides. That one was 1.6 to 1.8 times too high for five of nine films with much La or Zr, and only 0.4 to 0.6 of the four highest measured constants, those of Nb₂O₅, SrTa₂O₆, LaLuO₃ and a bismuth borate.", "electronic_dielectric_constant": 3.93, "static_dielectric_constant": 13.8, "mean_born_charges_e": {"La": 4.17, "N": -2.53, "O": -2.23, "Si": 3.2, "Zr": 4.49}}, "run_times": ["r²SCAN+rVV10 relaxation, perturbation theory with a field and Allen–Feldman sums in our DFT code (101 atoms): 506 s on 16 vCPUs (AMD EPYC)."]}